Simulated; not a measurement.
{"formula": "Ti6SiSb2", "space_group": "P-62m", "property": "electric field gradients and quadrupole couplings", "method": {"name": "r²SCAN", "program": "dft", "known_error": "In our tests on 74 crystals, 83 quadrupole couplings of various elements lay typically 10% from the measured ones, and within 25% four times in five, though small ones can be far off."}, "notes": ["The gradients are for atoms at rest. Vzz is the tensor's principal value of largest size. A coupling is the size of eQVzz/h, for the isotope's tabulated quadrupole moment Q (Stone, IAEA, INDC(NDS)-0833, 2021). A site's number counts its element's sites in the structure's order.", "Spin–orbit coupling is left out, which can move the gradients at and beside Sb. In our tests it moved some heavy elements' by next to nothing, and Bi's in Bi₂Se₃ by over half."], "caution": "Some of these results are doubtful; see the notes after them.", "values": {"sites": {"Ti1": {"Vzz_1e21_V_per_m2": -3.22, "asymmetry": 0.83, "isotope": "49Ti", "quadrupole_coupling_size_MHz": 19.2, "highest_NQR_line_MHz": 3.82}, "Ti2": {"Vzz_1e21_V_per_m2": 1.1, "asymmetry": 0.11, "isotope": "49Ti", "quadrupole_coupling_size_MHz": 6.57, "highest_NQR_line_MHz": 1.41}, "Si": {"Vzz_1e21_V_per_m2": -2.4, "asymmetry": 0.0}, "Sb": {"Vzz_1e21_V_per_m2": 4.27, "asymmetry": 0.0, "Vzz_axis": "along c", "isotope": "121Sb", "quadrupole_coupling_size_MHz": 56.0, "highest_NQR_line_MHz": 16.8}}}, "structure": {"cell": {"a": 7.049, "c": 3.72}, "sites": [["Ti", "3f", 0.387, 0, 0], ["Ti", "3g", 0.7639, 0, 0.5], ["Si", "1a", 0, 0, 0], ["Sb", "2d", "1/3", "2/3", 0.5]], "relaxed_in": "r²SCAN", "starting_structure": "a calculated one from the Open Quantum Materials Database"}, "ground_state": {"method": "r²SCAN", "program": "dft", "energy_above_hull_meV_per_atom": 0, "magnetic_order": "none"}, "notes_on_the_results": {"notes": ["By Löwdin's projections, Sb's p orbital along the axis of Vzz holds 1.29 electrons, and the two across it 1.33 each on average. These counts move charge from anions to cations, so they compare only between sites with like neighbours, and to about 0.03 electron. In our tests an imbalance of under 0.2 electron followed the gradient poorly.", "At Ti1, Ti2 and Si, a coarser mesh of k-points may change the gradient by up to a quarter, or by 0.04 × 10²¹ V/m² where it is small.", "Where the asymmetry is near 1, Vzz's sign and axis say little."]}, "run_times": {"this_property": ["r²SCAN single point with electric field gradients (9 atoms, 3,168 k-points): 19 s on 16 vCPUs (AMD EPYC).", "r²SCAN single point with electric field gradients (9 atoms, 1,377 k-points): 36 s on 4 vCPUs (AMD EPYC).", "r²SCAN single point (9 atoms, 637 k-points): 23 s on 4 vCPUs (AMD EPYC).", "Together these used 9.0 vCPU-minutes."]}}